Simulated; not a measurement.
{"formula": "RbErSeS", "space_group": "R3m", "property": "effective masses", "method": {"name": "r²SCAN+rVV10 without spin–orbit coupling or phonons, as the bare bands' conductivity masses, averaged over each edge's carriers at 300 K", "program": "Our DFT code and BoltzTraP2 26.3.1", "known_error": "We have no test with 4f electrons in the core, and in our tests against HSE06 with spin–orbit coupling, r²SCAN's mean masses were 8% off for the electrons of 12 semiconductors and 13% off for the holes of nine, which were mostly too light."}, "notes": ["A carrier's mass is the harmonic mean over directions.", "The distance to the next band is the least at one k-point, among the states within 0.1 eV of the edge.", "Real 4f levels, which are left out, can lie within the gap, and then take the place of a band edge.", "Spin–orbit coupling splits a degenerate valence top, and can make the holes' density-of-states mass lighter.", "Coordinates of k are in the reciprocal axes of the conventional cell.", "The remaining notes are on the crystal's structure and ground state.", "Er is calculated as trivalent, with its 4f electrons held in the core, so their moment and levels are left out. Its PAW file is pslibrary's, regenerated with an added f projector that was set by agreement with VASP.", "The gap in r²SCAN+rVV10 is usually too narrow, but the 4f levels that are left out, above all Pr's and Tb's, can really lie inside a wide gap, and make the real one narrower still."], "values": {"electron_mass_mₑ": 0.51, "electron_masses_by_direction_mₑ": {"in the ab plane": 0.46, "along c": 0.66}, "electron_density_of_states_mass_mₑ": 1.3, "effective_density_of_conduction_states_at_300_K_per_cm3": 3.8e+19, "conduction_bottom_at": "zone-boundary point k = (0, 0.5, 1)", "distance_to_the_next_conduction_band_eV": 2.52, "hole_mass_mₑ": 0.78, "hole_masses_by_direction_mₑ": {"in the ab plane": 0.55, "along c": 4.4}, "hole_density_of_states_mass_mₑ": 1.6, "effective_density_of_valence_states_at_300_K_per_cm3": 5.2e+19, "valence_top_at": "Γ", "distance_to_the_next_valence_band_eV": 0.0}, "structure": {"cell": {"a": 4.072, "c": 23.254}, "sites": [["Rb", "3a", 0, 0, 0], ["Er", "3a", 0, 0, 0.4948], ["Se", "3a", 0, 0, 0.2297], ["S", "3a", 0, 0, 0.7671]], "relaxed_in": "r²SCAN+rVV10", "starting_structure": "a calculated one from the Open Quantum Materials Database"}, "ground_state": {"method": "r²SCAN+rVV10", "program": "our DFT code", "energy_above_hull_meV_per_atom": 6, "magnetic_order_without_4f_moments": "none"}, "notes_on_the_results": {"notes": ["Two bands meet at the valence top, to within 5 meV."]}, "run_times": {"this_property": ["Our DFT code, r²SCAN+rVV10 single point with band energies, 6 runs (4 atoms, 100 k-points): from 11 s (bands at 58 k-points) to 20 s (bands at 255 k-points) on 4 vCPUs (Intel Xeon), summing to 91 s.", "BoltzTraP2, band interpolation and Boltzmann transport (4 atoms, 4 bands, 615 irreducible k-points): 37 s on 4 vCPUs (Intel Xeon).", "Together these used 8.5 vCPU-minutes."]}}